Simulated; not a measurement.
{"formula": "Cs2Ag2SeS", "space_group": "P2_1/m", "property": "band gap", "method": {"name": "HSE06, without phonons or spin–orbit coupling, but for the values that name the coupling", "program": "dft", "known_error": "In our tests on 80 compounds of Cu or Ag, HSE06 missed the measured gap by 0.35 eV on average, and was usually too narrow."}, "values": {"band_gap_eV": 2.96, "gap_type": "direct", "valence_top_at": "Γ", "conduction_bottom_at": "Γ", "least_direct_gap_eV": 2.96, "band_gap_with_spin_orbit_eV": 2.95}, "structure": {"cell": {"a": 6.712, "b": 5.957, "c": 12.027, "beta": 89.38}, "sites": [["Cs", "2e", 0.0065, 0.25, 0.6637], ["Cs", "2e", 0.4622, 0.25, 0.1528], ["Ag", "2a", 0, 0, 0], ["Ag", "2d", 0.5, 0, 0.5], ["Se", "2e", 0.7402, 0.25, 0.404], ["S", "2e", 0.7694, 0.25, 0.9203]], "relaxed_in": "r²SCAN+rVV10", "starting_structure": "a calculated one from the Open Quantum Materials Database"}, "ground_state": {"method": "r²SCAN+rVV10", "program": "dft", "energy_above_hull_meV_per_atom": 28, "band_gap_eV": 2.24, "magnetic_order": "none"}, "notes_on_the_results": {"notes": ["The gap with spin–orbit coupling is HSE06's, less the 0.01 eV that the coupling takes from the gap in r²SCAN on this structure."]}, "run_times": {"this_property": ["HSE06 single point with band energies (12 atoms, 24 k-points, bands at 3 k-points): 19 s on 32 vCPUs (Intel Xeon).", "r²SCAN single point (12 atoms, 24 k-points): 13 s on 4 vCPUs (Intel Xeon).", "r²SCAN single point (12 atoms, 100 k-points): 9 s on 16 vCPUs (Intel Xeon).", "r²SCAN single point with band energies (12 atoms, 24 k-points, bands at 71 k-points): 13 s on 16 vCPUs (Intel Xeon).", "r²SCAN single point with band energies (12 atoms, 24 k-points, bands at 5 k-points): 12 s on 4 vCPUs (Intel Xeon).", "r²SCAN+SOC single point with band energies (12 atoms, 24 k-points, with a search for the band edges over many further k-points): 27 s on 16 vCPUs (Intel Xeon).", "Together these used 25 vCPU-minutes.", "Of these, the runs added for a study of the band edges with spin–orbit coupling (methods run: r²SCAN, r²SCAN+SOC) used 15 vCPU-minutes.", "A calculation may also rest on runs that weren't added for it."]}}